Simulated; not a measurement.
{"formula": "Na9Sn4", "space_group": "P6_3/mmc", "property": "electric field gradients and quadrupole couplings", "method": {"name": "r²SCAN", "program": "dft", "known_error": "In our tests on 74 crystals, 83 quadrupole couplings of various elements lay typically 10% from the measured ones, and within 25% four times in five, though small ones can be far off."}, "notes": ["The gradients are for atoms at rest. Vzz is the tensor's principal value of largest size. A coupling is the size of eQVzz/h, for the isotope's tabulated quadrupole moment Q (Stone, IAEA, INDC(NDS)-0833, 2021). A site's number counts its element's sites in the structure's order.", "Spin–orbit coupling is left out, which can move the gradients at and beside Sn. In our tests it moved some heavy elements' by next to nothing, and Bi's in Bi₂Se₃ by over half."], "caution": "Some of these results are doubtful; see the notes after them.", "values": {"sites": {"Na1": {"Vzz_1e21_V_per_m2": 0.15, "asymmetry": 0.0, "Vzz_axis": "along c (towards a neighbouring Na)", "isotope": "23Na", "quadrupole_coupling_size_MHz": 0.38, "highest_NQR_line_MHz": 0.19}, "Na2": {"Vzz_1e21_V_per_m2": 1.03, "asymmetry": 0.0, "Vzz_axis": "along c", "isotope": "23Na", "quadrupole_coupling_size_MHz": 2.58, "highest_NQR_line_MHz": 1.29}, "Na3": {"Vzz_1e21_V_per_m2": 0.4, "asymmetry": 0.0, "Vzz_axis": "along c (towards a neighbouring Na)", "isotope": "23Na", "quadrupole_coupling_size_MHz": 0.994, "highest_NQR_line_MHz": 0.497}, "Na4": {"Vzz_1e21_V_per_m2": -0.27, "asymmetry": 0.0, "Vzz_axis": "along c (towards a neighbouring Na)", "isotope": "23Na", "quadrupole_coupling_size_MHz": 0.678, "highest_NQR_line_MHz": 0.339}, "Na5": {"Vzz_1e21_V_per_m2": 0.04, "asymmetry": 0.0, "Vzz_axis": "along c (along its bonds to Na and Sn)", "isotope": "23Na", "quadrupole_coupling_size_MHz": 0.112, "highest_NQR_line_MHz": 0.056}, "Sn1": {"Vzz_1e21_V_per_m2": 4.38, "asymmetry": 0.0}, "Sn2": {"Vzz_1e21_V_per_m2": -1.18, "asymmetry": 0.0}}}, "structure": {"cell": {"a": 5.392, "c": 28.832}, "sites": [["Na", "2c", "1/3", "2/3", 0.25], ["Na", "4e", 0, 0, 0.1799], ["Na", "4f", "1/3", "2/3", 0.0179], ["Na", "4f", "1/3", "2/3", 0.1337], ["Na", "4f", "1/3", "2/3", 0.5927], ["Sn", "4e", 0, 0, 0.0513], ["Sn", "4f", "1/3", "2/3", 0.7013]], "relaxed_in": "r²SCAN", "starting_structure": "a calculated one from the Materials Project"}, "ground_state": {"method": "r²SCAN", "program": "dft", "energy_above_hull_meV_per_atom": 0, "magnetic_order": "none"}, "notes_on_the_results": {"notes": ["At Na5, a coarser mesh of k-points changes the gradient by 20%.", "At Sn1 and Sn2, a coarser mesh of k-points may change the gradient by up to a quarter, or by 0.04 × 10²¹ V/m² where it is small."]}, "run_times": {"this_property": ["r²SCAN single point with electric field gradients, 2 runs (26 atoms): 13 s (128 k-points) and 18 s (200 k-points) on 16 vCPUs (AMD EPYC)."]}}